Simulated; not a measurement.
{"formula": "LaNiF5", "space_group": "C2/c", "property": "Bader charges", "method": {"name": "r²SCAN+U (U = 2.4 eV on Ni), with Bader's analysis of the density", "program": "our DFT code", "known_error": "In our tests on over 100 crystals, our DFT code's and VASP's mean charges of an element differed by 0.01 e in the median, and by about 0.3 e at most, in perchlorates, where our DFT code's match a calculation with all the electrons."}, "notes": ["A Bader charge is not an oxidation state: in a salt it's usually smaller, and in an alloy it also counts how the atoms share the space.", "Our own script averages the atoms' charges, and gives any maximum of the density on a bond between two like atoms of a non-metal or metalloid to those atoms.", "The remaining notes are on the crystal's structure and ground state.", "In our tests on five chlorides and bromides, the gap in r²SCAN with a U was up to 1.5 eV too narrow. We have tested no fluoride, whose gap may be several eV too narrow.", "r²SCAN+U can choose the wrong magnetic order, or give one to a crystal that really has none."], "values": {"mean_charges_e": {"La": 2.39, "Ni": 1.52, "F": -0.78}, "mean_basin_volumes_Å3": {"La": 18.7, "Ni": 9.0, "F": 16.3}}, "structure": {"cell": {"a": 9.32, "b": 6.682, "c": 7.938, "beta": 115.23}, "sites": [["La", "4e", 0, 0.442, 0.25], ["Ni", "4a", 0, 0, 0], ["F", "4e", 0, 0.0798, 0.25], ["F", "8f", 0.0108, 0.3007, 0.9694], ["F", "8f", 0.2315, 0.022, 0.6181]], "relaxed_in": "r²SCAN+U (U = 2.4 eV on Ni)", "starting_structure": "a calculated one from the Alexandria database"}, "ground_state": {"method": "r²SCAN+U", "program": "our DFT code", "energy_above_hull_meV_per_atom": 108, "magnetic_order": "antiferromagnetic"}, "notes_on_the_results": {"notes": ["The basins leave out 2% of the cell, where the density is under 0.001 electrons per bohr³."]}, "run_times": {"this_property": ["Our DFT code, r²SCAN+U single point with Bader charges (14 atoms, 196 k-points, spin-polarised): 44 s on 16 vCPUs (AMD EPYC)."]}}